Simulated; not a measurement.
{"material": "P6₃/mmc Co(0001) on Pm-3n W(111)", "family": "joints between two conductors", "design": {"substrate": "W Pm-3n", "film": "Co", "fit": 1}, "method": "One abrupt interface between two stoichiometric slabs in vacuum, at 0 K, with the film strained to the substrate. Indices are on the axes of each space group's standard setting. Each crystal was relaxed beforehand in r²SCAN+rVV10 in VASP. The learned potential PET-MAD ranked its faces and endings, and with D3 chose the arrangement, and but for magnetic metals and some other magnets set the film's thinning and inner displacements and each slab's far face, which DFT holds as they are. r²SCAN+rVV10 in our DFT code (PAW, 480 eV, dipole correction) relaxed up to 6 Å on each side of the interface, and the same atoms of each slab alone, for up to three pairs of endings. The values are those of the pair with the highest work of separation less the cost of its two cuts, which is the potential's less what the bare slabs gain in DFT.", "check_against_measurements": {"summary": "The works were compared with published values for 30 pairs. The 6 pairs of solid elements, whose values rest on estimated surface energies, were 0.27 J/m² off (root mean square), but the 24 of a metal on a carbide, nitride or boride, mostly measured as liquid drops and then raised by 28% (the median by which the solid metals' calculated surface energies exceed their liquids' measured surface tensions), were 1.3 J/m² too high on average, and their differences hardly beat predicting none (1.15 against 1.26 J/m²). The work functions of 41 faces, nearly all of elements, were 0.31 eV off, and 0.11 eV too low on average. Works between other compounds, and the distance, are unchecked. About a fifth of the library was added after this comparison: most of its magnets, ordered alloys and semimetals, every crystal of over 24 atoms, and those with Pr, Nd or a noble gas.", "properties": {"work of separation": {"bar": "missed, with an error in a change of 1.18 J/m², against a bar of 0.45 and 1.44 for predicting no change", "least_change_taken_as_resolved": "1.45 J/m²"}, "contact potential": {"bar": "missed, with an error in a change of 0.41 eV, against a bar of 0.30 and 0.82 for predicting no change", "least_change_taken_as_resolved": "0.45 eV"}}}, "warnings": ["Nothing tests how far the two crystals would react in time, or whether this interface could be grown. Other faces, endings or oxygen contents can give very different values."], "substrate": {"formula": "W", "space_group": "Pm-3n", "lattice_lengths_A": [5.037, 5.037, 5.037], "face": "(111)", "cells_in_the_ending": 1, "outer_planes_before_relaxing": "W₃, W at 0.7 Å, W₃ at 1.5 Å, W at 2.2 Å", "bare_work_function_eV": 4.49}, "film": {"formula": "Co", "space_group": "P6_3/mmc", "lattice_lengths_A": [2.466, 2.466, 4.003], "face": "(0001)", "cells_in_the_ending": 1, "outer_planes_before_relaxing": "Co, Co at 2.0 Å", "note": "The lattice lengths are the unstrained crystal's, and the bare levels the strained film's.", "bare_work_function_eV": 5.25}, "fit": "9 cells of Co(0001) on 1 of W(111), with [2-1-10] along [10-1], in 43.9 Å² and 86 atoms; the film is strained by −3.7% and −3.7% in the plane and +4.1% along its normal", "values": {"work_of_separation_J_per_m2": 4.94, "shortest_distance_across_A": 2.42, "contact_potential_eV": 0.75}, "standard_errors": {"work_of_separation_J_per_m2": 0.16, "contact_potential_eV": 0.07, "shortest_distance_across_A": 0.01}, "definitions": {"work_of_separation_J_per_m2": "The energy to part the interface into two relaxed slabs, with the film still strained.", "shortest_distance_across_A": "The shortest distance between an atom of the substrate and one of the film.", "contact_potential_eV": "The film's work function less the substrate's, on the bare faces that join.", "standard_errors": "Rough allowances for tied endings, a field in a slab, charge in r²SCAN's bands or a semimetal's gap on the k-mesh. They aren't statistical, and leave out the method's own error."}, "search": ["the learned potential PET-MAD, with D3's dispersion, relaxed 32 placings of 2 pairs of endings, and has a work of separation of 5.36 J/m² for this one", "W ends, before relaxing and in one cell of its face, in W₃, W at 0.7 Å, W₃ at 1.5 Å, W at 2.2 Å", "Co ends, before relaxing and in one cell of its face, in Co, Co at 2.0 Å", "the potential has no spin, and was given Ni in place of Co", "in the search, ferromagnetic Co kept its bulk's structure throughout"], "other_endings": ["in the same DFT with W ending in W, W₃ at 0.7 Å, W at 1.5 Å, W₃ at 2.2 Å, which ranks 0.32 J/m² behind: contact potential +0.89 eV and work of separation 4.61 J/m², with a bare work function of 4.36 eV for W and Co–W nearest across (its joined cell's furthest atom, of W, moved 0.37 Å)", "another pair of endings ties with the first, in this ranking or in the potential's alone, so its values could have come first"], "bonding": "shortest distance across 2.42 Å (Co–W, the film's atom first); contacts within 1.17 times their covalent radii and 0.7 Å of both atoms' shortest: Co–W 52.3 per nm² at 2.42–3.24 Å", "structure": {"cell_A": [[7.123, 0.0, 0.0], [-3.562, 6.169, 0.0], [0.0, 0.0, 35.84]], "symbols": "W W W W W W W W W W W W W W W W W W W W W W W W W W W W W W W W Co Co Co Co Co Co Co Co Co Co Co Co Co Co Co Co Co Co Co Co Co Co Co Co Co Co Co Co Co Co Co Co Co Co Co Co Co Co Co Co Co Co Co Co Co Co Co Co Co Co Co Co Co Co", "substrate_atoms": 32, "positions_from_the_learned_potential_A": [[0.0, 4.12, 6.51], [2.88, 4.62, 7.09], [1.69, 0.17, 7.09], [6.13, 1.37, 7.09], [3.57, 2.06, 7.67], [0.92, 5.61, 8.37], [-1.75, 4.15, 8.38], [0.84, 2.57, 8.37], [0.0, 0.0, 9.2], [2.7, 0.52, 9.87], [5.32, 2.08, 9.87], [2.66, 3.57, 9.87], [0.0, 4.11, 10.6], [0.89, 1.54, 11.31], [5.35, 0.0, 11.31], [4.45, 4.63, 11.31], [3.56, 2.06, 12.04], [-0.89, 2.56, 12.78], [1.78, 4.12, 12.78], [-0.9, 5.66, 12.78], [-0.0, 0.0, 13.54], [4.4, 3.54, 14.22], [1.84, 2.04, 14.23], [4.44, 0.58, 14.23], [-0.01, 4.12, 14.83], [2.7, 4.66, 15.7], [1.74, 0.0, 15.7], [6.25, 1.5, 15.73], [3.53, 2.03, 16.67], [0.7, 5.71, 16.88], [-1.78, 3.89, 16.86], [1.04, 2.77, 16.88], [1.16, 3.33, 29.33], [-0.03, 2.64, 27.25], [1.16, 3.33, 25.17], [-0.03, 2.64, 23.08], [1.16, 3.33, 21.0], [-0.03, 2.64, 18.92], [3.53, 3.33, 29.33], [2.34, 2.64, 27.25], [3.53, 3.33, 25.17], [2.34, 2.64, 23.08], [3.53, 3.33, 21.0], [2.34, 2.64, 18.92], [-1.22, 3.33, 29.33], [4.72, 2.64, 27.25], [-1.22, 3.33, 25.17], [4.72, 2.64, 23.08], [-1.22, 3.33, 21.0], [4.72, 2.64, 18.92], [2.34, 1.27, 29.33], [1.16, 0.58, 27.25], [2.34, 1.27, 25.17], [1.16, 0.58, 23.08], [2.34, 1.27, 21.0], [1.16, 0.58, 18.92], [4.72, 1.27, 29.33], [3.53, 0.58, 27.25], [4.72, 1.27, 25.17], [3.53, 0.58, 23.08], [4.72, 1.27, 21.0], [3.53, 0.58, 18.92], [-0.03, 1.27, 29.33], [5.9, 0.58, 27.25], [-0.03, 1.27, 25.17], [5.9, 0.58, 23.08], [-0.03, 1.27, 21.0], [5.9, 0.58, 18.92], [-0.03, 5.38, 29.33], [-1.22, 4.7, 27.25], [-0.03, 5.38, 25.17], [-1.22, 4.7, 23.08], [-0.03, 5.38, 21.0], [-1.22, 4.7, 18.92], [2.34, 5.38, 29.33], [1.16, 4.7, 27.25], [2.34, 5.38, 25.17], [1.16, 4.7, 23.08], [2.34, 5.38, 21.0], [1.16, 4.7, 18.92], [-2.41, 5.38, 29.33], [3.53, 4.7, 27.25], [-2.41, 5.38, 25.17], [3.53, 4.7, 23.08], [-2.41, 5.38, 21.0], [3.53, 4.7, 18.92]], "relaxed_positions_A": [[0.0, 4.12, 6.51], [2.88, 4.62, 7.09], [1.69, 0.17, 7.09], [6.13, 1.37, 7.09], [3.57, 2.06, 7.67], [0.92, 5.61, 8.37], [-1.75, 4.15, 8.38], [0.84, 2.57, 8.37], [0.0, 0.0, 9.2], [2.7, 0.52, 9.87], [5.32, 2.08, 9.87], [2.66, 3.57, 9.87], [0.0, 4.11, 10.6], [0.89, 1.54, 11.31], [5.35, 0.0, 11.31], [4.45, 4.63, 11.31], [3.57, 2.06, 12.04], [-0.87, 2.56, 12.77], [1.81, 4.13, 12.76], [-0.88, 5.67, 12.77], [0.02, 0.02, 13.53], [4.45, 3.57, 14.23], [1.85, 2.07, 14.23], [4.48, 0.56, 14.24], [0.03, 4.12, 14.82], [2.73, 4.69, 15.69], [1.79, 0.01, 15.65], [6.29, 1.53, 15.77], [3.59, 2.05, 16.61], [0.67, 5.67, 16.97], [-1.67, 3.92, 16.94], [1.1, 2.9, 16.96], [1.14, 3.3, 29.3], [-0.05, 2.61, 27.22], [1.14, 3.3, 25.14], [-0.06, 2.6, 23.1], [1.12, 3.27, 21.12], [-0.22, 2.57, 19.01], [3.51, 3.3, 29.3], [2.32, 2.61, 27.22], [3.51, 3.3, 25.14], [2.33, 2.62, 23.12], [3.48, 3.32, 21.0], [2.2, 2.45, 19.13], [-1.24, 3.3, 29.3], [4.7, 2.61, 27.22], [-1.24, 3.3, 25.14], [4.69, 2.61, 23.1], [-1.25, 3.3, 21.08], [4.6, 2.64, 19.04], [2.32, 1.24, 29.3], [1.14, 0.56, 27.22], [2.32, 1.24, 25.14], [1.13, 0.56, 23.13], [2.32, 1.2, 21.13], [1.14, 0.44, 18.1], [4.7, 1.24, 29.3], [3.51, 0.56, 27.22], [4.7, 1.24, 25.14], [3.52, 0.57, 23.14], [4.73, 1.25, 21.02], [3.48, 0.56, 19.08], [-0.05, 1.24, 29.3], [5.89, 0.56, 27.22], [-0.05, 1.24, 25.14], [5.89, 0.56, 23.07], [-0.02, 1.22, 20.9], [5.89, 0.52, 18.67], [-0.05, 5.36, 29.3], [-1.24, 4.67, 27.22], [-0.05, 5.36, 25.14], [-1.24, 4.67, 23.09], [-0.03, 5.36, 21.13], [-1.32, 4.78, 19.17], [2.32, 5.36, 29.3], [1.14, 4.67, 27.22], [2.32, 5.36, 25.14], [1.15, 4.67, 23.1], [2.34, 5.37, 20.92], [1.06, 4.57, 19.16], [-2.42, 5.36, 29.3], [3.51, 4.67, 27.22], [-2.42, 5.36, 25.14], [3.51, 4.67, 23.12], [-2.48, 5.37, 21.03], [3.29, 4.51, 18.33]], "largest_force_eV_per_A": 0.058}, "run_times": ["structure search with the learned potential PET-MAD and D3 (86 atoms): 142 s on 16 vCPUs (AMD EPYC).", "r²SCAN+rVV10 relaxation of a slab in our DFT code, 5 runs (32 to 86 atoms): 66 to 2,187 s each on 16 vCPUs (AMD EPYC).", "r²SCAN+rVV10 single point of a slab in our DFT code, 2 runs (86 atoms): 303 to 311 s each on 60 vCPUs (AMD EPYC).", "r²SCAN+rVV10 single point of a slab in our DFT code, 3 runs (32 to 54 atoms): 29 to 401 s each on 16 vCPUs (AMD EPYC, Intel Xeon)."]}